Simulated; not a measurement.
{"formula": "BaCaGeO4", "space_group": "P2_1/m", "property": "Seebeck coefficient against doping and temperature", "of": {"carriers": "holes"}, "method": {"name": "Boltzmann equation at a constant relaxation time, on r²SCAN's bands with spin–orbit coupling", "program": "The DFT code and BoltzTraP2 26.3.1", "known_error": "In our only tests with gaps over 1 eV in r²SCAN, on three oxides and TiCoSb, whose gaps reach 2.2 eV, it fell short of all 14 measured coefficients, typically by a third."}, "notes": ["BoltzTraP2 interpolated the bands from 249 k-points that symmetry leaves distinct, and misses further points near the edges by about 1 meV.", "Each mass is that of one parabolic band with as many holes and the same conductivity or Seebeck coefficient.", "While one sign of carrier conducts, the coefficient depends on how the relaxation time changes with energy, and not on its length. The second set of values has scattering in proportion to the density of states, which in doped crystals missed measurements by more, nearly always falling short, and sometimes had the wrong sign.", "The highest power factor is sought among the dopings of 10¹⁷ to 10²¹ per cm³ that give the coefficient the carriers' own sign, and leave the Fermi level within 0.5 eV of the gap.", "Doping only moves the Fermi level in the static crystal's bands, which is crude at 10²¹ per cm³. Phonon drag and polarons are left out, and whether the crystal can be so doped or so heated isn't calculated.", "The remaining notes are on the crystal's structure and ground state.", "The gap in r²SCAN is typically 20 to 30% too narrow, by our tests."], "caution": "Some of these results are doubtful; see the notes after them.", "values": {"net_doping_per_cm3": [1e+18, 1e+19, 1e+20, 1e+21], "seebeck_coefficient_microvolt_per_K": {"300 K": [713, 514, 316, 117], "600 K": [752, 554, 355, 150], "900 K": [772, 574, 375, 172]}, "seebeck_coefficient_with_scattering_by_density_of_states_microvolt_per_K": {"300 K": [706, 508, 313, 135], "600 K": [763, 565, 366, 164], "900 K": [778, 579, 380, 175]}, "seebeck_coefficient_by_axis_microvolt_per_K": {"best conducting": {"300 K": [716, 518, 319, 119], "600 K": [754, 555, 356, 151], "900 K": [772, 573, 374, 170]}, "second": {"300 K": [656, 458, 258, 46], "600 K": [705, 506, 308, 112], "900 K": [785, 588, 391, 220]}, "third": {"300 K": [661, 463, 263, 44], "600 K": [717, 520, 322, 137], "900 K": [844, 648, 453, 292]}}, "conductivity_over_relaxation_time_1e18_per_ohm_m_s": {"300 K": [0.0093, 0.093, 0.92, 8.4], "600 K": [0.0078, 0.078, 0.77, 7.1], "900 K": [0.0065, 0.065, 0.65, 6.0]}, "conductivity_over_relaxation_time_by_axis_1e18_per_ohm_m_s": {"best conducting": {"300 K": [0.026, 0.26, 2.6, 24], "600 K": [0.023, 0.22, 2.2, 21], "900 K": [0.019, 0.19, 1.9, 17]}, "second": {"300 K": [0.0013, 0.012, 0.12, 0.71], "600 K": [0.00067, 0.0067, 0.064, 0.46], "900 K": [0.0005, 0.005, 0.05, 0.42]}, "third": {"300 K": [0.0003, 0.003, 0.028, 0.18], "600 K": [0.00016, 0.0016, 0.016, 0.12], "900 K": [0.00015, 0.0015, 0.015, 0.13]}}, "fermi_level_below_the_valence_band_top_eV": {"300 K": [-0.16, -0.1, -0.04, 0.04], "600 K": [-0.36, -0.24, -0.12, 0.02], "900 K": [-0.57, -0.4, -0.22, -0.02]}, "conductivity_mass_in_electron_masses": {"300 K": [3.0, 3.0, 3.1, 3.4], "600 K": [3.6, 3.6, 3.7, 3.9], "900 K": [4.3, 4.3, 4.3, 4.7]}, "seebeck_mass_in_electron_masses": {"300 K": [5.5, 5.5, 5.4, 4.3], "600 K": [3.7, 3.7, 3.6, 3.1], "900 K": [2.9, 2.9, 2.9, 2.5]}, "highest_power_factor_over_relaxation_time_1e10_W_per_m_K2_s": {"300 K": 14, "600 K": 17, "900 K": 18}, "doping_at_that_power_factor_per_cm3": {"300 K": 5e+20, "600 K": 7e+20, "900 K": 8e+20}, "seebeck_coefficient_at_that_power_factor_microvolt_per_K": {"300 K": 184, "600 K": 189, "900 K": 196}, "gap_of_these_bands_eV": 4.48}, "structure": {"cell": {"a": 5.714, "b": 5.837, "c": 7.109, "beta": 108.07}, "sites": [["Ba", "2e", 0.2133, 0.25, 0.4312], ["Ca", "2e", 0.3042, 0.25, 0.9625], ["Ge", "2e", 0.7536, 0.25, 0.8271], ["O", "2e", 0.9375, 0.25, 0.6685], ["O", "2e", 0.9496, 0.25, 0.0695], ["O", "4f", 0.456, 0.5179, 0.2171]], "relaxed_in": "r²SCAN", "starting_structure": "a calculated one from the Alexandria database"}, "ground_state": {"method": "r²SCAN", "program": "dft", "energy_above_hull_meV_per_atom": 64, "magnetic_order": "none"}, "notes_on_the_results": {"notes": ["The bands have a gap of 4.48 eV, against a gap of 4.48 eV without spin–orbit coupling.", "Within 0.3 eV of their top, the valence bands have maxima at Γ (one valley).", "The values without an axis are for grains of all orientations side by side. In so low a symmetry the axes are the conductivity's principal ones, which are found anew at each doping and temperature. It can conduct under 5% as well along the second and along the third as it does at best, so the coefficient there is of little use."]}, "run_times": {"this_property": ["r²SCAN+SOC single point with band energies, 3 runs (14 atoms, 48 k-points): from 12 s (bands at 63 k-points) to 48 s (bands at 183 k-points) on 16 vCPUs, summing to 82 s.", "BoltzTraP2, band interpolation and Boltzmann transport (14 atoms, 13 bands, 249 irreducible k-points): 7 s on 4 vCPUs (Intel Xeon).", "BoltzTraP2, band interpolation and search for valleys (14 atoms, 13 bands, 249 irreducible k-points): 3 s on 4 vCPUs (Intel Xeon).", "Together these used 23 vCPU-minutes."]}}